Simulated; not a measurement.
{"series": "Core levels after adsorption of the compounds M(NMe2)4 on bare NiAl(110)", "what_changes": "the central atom M", "about": "These values are gathered from the members' own records, and the series may have further members that aren't given here. A pair of members is compared in the methods that have both. The methods disagree on it if two put it in opposite orders, each by more than any stated margin, and it's otherwise too close to tell if one is within that margin. Signs are counted likewise. A percentage is null where the mean size is within the margin. Agreement between methods doesn't show that they're right.", "quantities": [{"quantity": "shift of the named atom's line from the free molecule's, in eV", "methods_and_checks": ["Plane-wave PAW DFT in VASP 6.6.1, as the difference of total energies with and without a core hole, corrected on a surface for the hole's periodic images. Each functional takes the same structure, which r²SCAN+rVV10 in our DFT code relaxed, mostly from a learned potential's proposal. Each element's binding energies are tied to one measured line, so the functionals' agreement on their size shows little, and it's their changes between members that test them. The runs have a frozen core, and on our test molecules r²SCAN's 2p shifts of Al, Si, P and S were on average 6 to 7% larger than all-electron PySCF's, by up to 0.6 eV, and some metals' were off by as large a share or more. A small shift whose initial- and final-state parts nearly cancel can be off by a larger one. A member with unlike atoms of an element gives the sort that its note names. Unless the quantity names an element, that atom can be of another element from one member to the next, as the one that binds comes first. Outside metals each face has its own zero, its vacuum level, so a change of binding energy between faces includes that of their potentials, and spectra wouldn't show it as it stands. Members can differ in their site and coverage, and their own records have the known errors."], "members": [{"member": "Ti(NMe2)4", "note": "2p3/2 of Ti in Ti(NMe2)4, bonded to 4 N, and to 2 Ni of the surface; counted from free Ti(NMe2)4's Ti bonded to 4 N; its own record has a doubt; its sort is unchecked against measurements. The runs have no spin, and for such a Ti cases with and without spin compare poorly.", "RPBE": -0.53, "PBEsol": -0.29}, {"member": "Zr(NMe2)4", "note": "3d5/2 of Zr in Zr(NMe2)4, bonded to 4 N, and to Ni of the surface; counted from free Zr(NMe2)4's Zr bonded to 4 N; its sort is unchecked against measurements", "r²SCAN": -0.07, "RPBE": -0.21, "PBEsol": -0.02}, {"member": "Sn(NMe2)4", "note": "3d5/2 of Sn in Sn(NMe2)4, bonded to 4 N, and to Ni of the surface; counted from free Sn(NMe2)4's Sn bonded to 4 N; its own record has a doubt; its sort is unchecked against measurements", "r²SCAN": -0.79, "RPBE": -0.93, "PBEsol": -0.81}, {"member": "Hf(NMe2)4", "note": "4f7/2 of Hf in Hf(NMe2)4, bonded to 4 N, and to Ni of the surface; counted from free Hf(NMe2)4's Hf bonded to 4 N; its sort is unchecked against measurements", "r²SCAN": 0.17, "RPBE": 0.04, "PBEsol": 0.19}]}, {"quantity": "N 1s binding energy from the Fermi level, in eV", "methods_and_checks": ["Plane-wave PAW DFT in VASP 6.6.1, as the difference of total energies with and without a core hole, corrected on a surface for the hole's periodic images. Each functional takes the same structure, which r²SCAN+rVV10 in our DFT code relaxed, mostly from a learned potential's proposal. Each element's binding energies are tied to one measured line, so the functionals' agreement on their size shows little, and it's their changes between members that test them. The runs have a frozen core, and on our test molecules r²SCAN's 2p shifts of Al, Si, P and S were on average 6 to 7% larger than all-electron PySCF's, by up to 0.6 eV, and some metals' were off by as large a share or more. A small shift whose initial- and final-state parts nearly cancel can be off by a larger one. A member with unlike atoms of an element gives the sort that its note names. Unless the quantity names an element, that atom can be of another element from one member to the next, as the one that binds comes first. Outside metals each face has its own zero, its vacuum level, so a change of binding energy between faces includes that of their potentials, and spectra wouldn't show it as it stands. Members can differ in their site and coverage, and their own records have the known errors."], "members": [{"member": "Ti(NMe2)4", "note": "1s of N in Ti(NMe2)4, bonded to 2 C and Ti, and to Al of the surface; its sort is unchecked against measurements", "r²SCAN": 398.24, "RPBE": 398.26, "PBEsol": 398.4}, {"member": "Zr(NMe2)4", "note": "1s of N in Zr(NMe2)4, bonded to 2 C and Zr, and to Al of the surface; its sort is unchecked against measurements", "r²SCAN": 398.09, "RPBE": 398.12, "PBEsol": 398.27}, {"member": "Sn(NMe2)4", "note": "1s of N in Sn(NMe2)4, bonded to 2 C and Sn, and to Al of the surface; the mean of 2 at 397.89 and 1 at 398.65 in r²SCAN; its own record has a doubt; its sort is unchecked against measurements", "r²SCAN": 398.14, "RPBE": 398.17, "PBEsol": 398.32}, {"member": "Hf(NMe2)4", "note": "1s of N in Hf(NMe2)4, bonded to 2 C and Hf, and to Al of the surface; its sort is unchecked against measurements", "r²SCAN": 398.16, "RPBE": 398.2, "PBEsol": 398.34}], "agreement": {"margin": 0.1, "all methods": {"on_each_member's_sign": {"agree": 4, "disagree": 0}, "on_each_pair's_order": {"agree": 1, "disagree": 0, "too_close_to_tell": 5}}, "RPBE against r²SCAN": {"on_each_member's_sign": {"agree": 4, "disagree": 0}, "on_each_pair's_order": {"agree": 1, "disagree": 0, "too_close_to_tell": 5}, "mean_difference": 0.03, "mean_absolute_difference_as_percent_of_the_mean_size": 0.0, "mean_absolute_difference_in_changes_between_members_as_percent_of_their_mean_size": null}, "PBEsol against r²SCAN": {"on_each_member's_sign": {"agree": 4, "disagree": 0}, "on_each_pair's_order": {"agree": 1, "disagree": 0, "too_close_to_tell": 5}, "mean_difference": 0.175, "mean_absolute_difference_as_percent_of_the_mean_size": 0.0, "mean_absolute_difference_in_changes_between_members_as_percent_of_their_mean_size": null}}}, {"quantity": "C 1s binding energy from the Fermi level, in eV", "methods_and_checks": ["Plane-wave PAW DFT in VASP 6.6.1, as the difference of total energies with and without a core hole, corrected on a surface for the hole's periodic images. Each functional takes the same structure, which r²SCAN+rVV10 in our DFT code relaxed, mostly from a learned potential's proposal. Each element's binding energies are tied to one measured line, so the functionals' agreement on their size shows little, and it's their changes between members that test them. The runs have a frozen core, and on our test molecules r²SCAN's 2p shifts of Al, Si, P and S were on average 6 to 7% larger than all-electron PySCF's, by up to 0.6 eV, and some metals' were off by as large a share or more. A small shift whose initial- and final-state parts nearly cancel can be off by a larger one. A member with unlike atoms of an element gives the sort that its note names. Unless the quantity names an element, that atom can be of another element from one member to the next, as the one that binds comes first. Outside metals each face has its own zero, its vacuum level, so a change of binding energy between faces includes that of their potentials, and spectra wouldn't show it as it stands. Members can differ in their site and coverage, and their own records have the known errors."], "members": [{"member": "Ti(NMe2)4", "note": "1s of C in Ti(NMe2)4, bonded to 3 H and N; the mean of 6 at 285.41 and 2 at 286.44 in r²SCAN; its own record has a doubt; its sort is unchecked against measurements. With a hole in every cell the work function is under 2 eV, so the species probably draws too many electrons.", "r²SCAN": 285.67, "RPBE": 285.64, "PBEsol": 285.62}, {"member": "Zr(NMe2)4", "note": "1s of C in Zr(NMe2)4, bonded to 3 H and N; its sort is unchecked against measurements", "r²SCAN": 285.34, "RPBE": 285.33, "PBEsol": 285.3}, {"member": "Sn(NMe2)4", "note": "1s of C in Sn(NMe2)4, bonded to 3 H and N; its own record has a doubt; its sort is unchecked against measurements", "r²SCAN": 285.18, "RPBE": 285.16, "PBEsol": 285.15}, {"member": "Hf(NMe2)4", "note": "1s of C in Hf(NMe2)4, bonded to 3 H and N; its sort is unchecked against measurements", "r²SCAN": 285.34, "RPBE": 285.34, "PBEsol": 285.31}], "agreement": {"margin": 0.1, "all methods": {"on_each_member's_sign": {"agree": 4, "disagree": 0}, "on_each_pair's_order": {"agree": 5, "disagree": 0, "too_close_to_tell": 1}}, "RPBE against r²SCAN": {"on_each_member's_sign": {"agree": 4, "disagree": 0}, "on_each_pair's_order": {"agree": 5, "disagree": 0, "too_close_to_tell": 1}, "mean_difference": -0.015, "mean_absolute_difference_as_percent_of_the_mean_size": 0.0, "mean_absolute_difference_in_changes_between_members_as_percent_of_their_mean_size": 6.8}, "PBEsol against r²SCAN": {"on_each_member's_sign": {"agree": 4, "disagree": 0}, "on_each_pair's_order": {"agree": 5, "disagree": 0, "too_close_to_tell": 1}, "mean_difference": -0.0375, "mean_absolute_difference_as_percent_of_the_mean_size": 0.0, "mean_absolute_difference_in_changes_between_members_as_percent_of_their_mean_size": 4.8}}}, {"quantity": "shift from the substrate's own line, of a surface atom that the species has changed, in eV", "methods_and_checks": ["Plane-wave PAW DFT in VASP 6.6.1, as the difference of total energies with and without a core hole, corrected on a surface for the hole's periodic images. Each functional takes the same structure, which r²SCAN+rVV10 in our DFT code relaxed, mostly from a learned potential's proposal. Each element's binding energies are tied to one measured line, so the functionals' agreement on their size shows little, and it's their changes between members that test them. The runs have a frozen core, and on our test molecules r²SCAN's 2p shifts of Al, Si, P and S were on average 6 to 7% larger than all-electron PySCF's, by up to 0.6 eV, and some metals' were off by as large a share or more. A small shift whose initial- and final-state parts nearly cancel can be off by a larger one. A member with unlike atoms of an element gives the sort that its note names. Unless the quantity names an element, that atom can be of another element from one member to the next, as the one that binds comes first. Outside metals each face has its own zero, its vacuum level, so a change of binding energy between faces includes that of their potentials, and spectra wouldn't show it as it stands. Members can differ in their site and coverage, and their own records have the known errors."], "members": [{"member": "Ti(NMe2)4", "note": "2p3/2 of surface Ni bonded to 6 Al and 4 Ni, and to Ti of the species; its sort is unchecked against measurements", "r²SCAN": -0.19, "RPBE": -0.22, "PBEsol": -0.23}, {"member": "Zr(NMe2)4", "note": "2p3/2 of surface Ni bonded to 6 Al and 4 Ni, and to Zr of the species; its sort is unchecked against measurements", "r²SCAN": 0.15, "RPBE": 0.11, "PBEsol": 0.09}, {"member": "Sn(NMe2)4", "note": "2p3/2 of surface Ni bonded to 6 Al and 4 Ni, and to Sn of the species; its own record has a doubt; its sort is unchecked against measurements", "r²SCAN": 0.13, "RPBE": 0.09, "PBEsol": 0.07}, {"member": "Hf(NMe2)4", "note": "2p3/2 of surface Ni bonded to 6 Al and 4 Ni, and to Hf of the species; its sort is unchecked against measurements", "r²SCAN": 0.17, "RPBE": 0.13, "PBEsol": 0.11}], "agreement": {"margin": 0.1, "all methods": {"on_each_member's_sign": {"agree": 2, "disagree": 0, "too_close_to_tell": 2}, "on_each_pair's_order": {"agree": 3, "disagree": 0, "too_close_to_tell": 3}}, "RPBE against r²SCAN": {"on_each_member's_sign": {"agree": 3, "disagree": 0, "too_close_to_tell": 1}, "on_each_pair's_order": {"agree": 3, "disagree": 0, "too_close_to_tell": 3}, "mean_difference": -0.0375, "mean_absolute_difference_as_percent_of_the_mean_size": 23.4, "mean_absolute_difference_in_changes_between_members_as_percent_of_their_mean_size": 2.7}, "PBEsol against r²SCAN": {"on_each_member's_sign": {"agree": 2, "disagree": 0, "too_close_to_tell": 2}, "on_each_pair's_order": {"agree": 3, "disagree": 0, "too_close_to_tell": 3}, "mean_difference": -0.055, "mean_absolute_difference_as_percent_of_the_mean_size": 34.4, "mean_absolute_difference_in_changes_between_members_as_percent_of_their_mean_size": 5.5}}}]}